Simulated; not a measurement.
{"subject": "A step of wet etching: the Si–O bond of Si(OH)₃–OSiH₃, attacked in water by OH⁻, with 3 further water molecules", "context": "The cluster is a free molecule that stands for one site of SiO₂, with no lattice to hold it. The etchant is met in TMAH, KOH and ammonia baths. Clusters and etchants are crossed systematically, so this needn't be a workable etch, and one step's rate isn't a film's etch rate.", "cluster_smiles": "O[Si:1](O)(O)[O:2][SiH3]", "etchant_smiles": "[OH-:3]", "numbered_atoms": "1 is the centre, 2 leaves it, and 3 or an atom like it attacks. Protons on N, O, S and halogens are free to move, so the names are of the starting forms.", "total_charge": -1, "method": {"search": "A learned potential (OrbMol-v2), with a correction for the solvent that we fitted to DFT, searched at random for the complexes, intermediates and saddles, with protons passing directly or by way of the other molecules. It kept only paths on which the named etchant breaks the named bond, though a water may bind the centre too, and which leave the cluster's other bonds whole. So an attack by another of the molecules, on another bond or on a capping group may be faster. Most of that search ran on a quicker network that we taught to copy the potential, which then refined the lowest. All structures are closed shells, so no path by way of radicals, or of the solid's own electrons and holes, was searched.", "structures_and_vibrations": "B3LYP-D4 in PySCF, in a C-PCM continuum of water with SMD's radii (but at least 2 Å for metals), then converged the lowest candidates, followed each saddle downhill to both its ends by relaxations in short steps, and gave the vibrations, by differences of its forces. Its basis is def2-SVP on H to F, and def2-TZVP on heavier atoms without the main groups' f functions, with diffuse functions on N, chalcogens and halogens. Every structure, vibration and energy here is from DFT or beyond. ", "energies": "Final energies are single points by PySCF, in the def2-TZVPD basis with density fitting, in SMD's continuum of water at 25 °C, with SMD18's radii for Br and I and at least 2 Å for each metal. Elements past Kr have def2's scalar-relativistic core potentials, and there is no other relativity, no spin–orbit coupling and no counterpoise correction. The second continuum is C-PCM, with 1.2 times the van der Waals radii (1.32 Å for H, and at least 2.4 Å for metals) and no surface tensions. The values in a vacuum are on the same structures. There most ions with two or more negative charges don't bind their last electrons, which only the basis holds in. CCSD(T) is a composite estimate of its basis limit in a vacuum, with ωB97M-V's solvation energy added: Hartree–Fock in quadruple zeta, MP2's correlation extrapolated from triple and quadruple zeta (both by PySCF), and Psi4's DLPNO-CCSD(T) less its local MP2 in triple zeta, with its normal cut-offs, but for a tight one on pairs and looser ones on triples. The bases are jun-cc-pV(n+d)Z for H, B to F and Al to Cl, cc-pwCVnZ for the d block, and aug-cc-pwCVnZ less its highest diffuse shell for the heavier p block, with core potentials from Cu on. The d block's outer cores and the heavier p block's d shells are correlated, and other cores are frozen. On 14 small reactions of ours, the local approximation was 0.014 eV (0.6% of their mean size) from canonical CCSD(T) on average, and at most 0.04 eV (3%), and bound every complex a little too weakly.", "charges_and_bond_orders": "Charges, Wiberg's bond orders (both in intrinsic atomic orbitals) and frontier levels are ωB97M-V's in SMD. Atoms are numbered by their lines in that point's own structure, and angles are in degrees.", "free_energies": "A free energy adds to each method's energy the zero-point and thermal terms of a rigid rotor and harmonic oscillator, with Grimme's free-rotor entropy for soft modes, at 1 mol/L. Each state is the lowest arrangement that was found for it, with no symmetry number or entropy of conformers, so values are for one bond. Changes of conformer and of hydrogen bonds, the moves of protons away from an intermediate's centre or within the reactants' and products' complexes, and a metal's uptake of water are all taken to be fast.", "barriers_and_rates": "The barrier is the largest rise in free energy along the path, from the separate reactants, their complex, or any intermediate that is reached before that rise's top. B3LYP-D4, with estimated thermal terms, judges which minima off the path are so reached. But where such a minimum seemed deep enough to raise the barrier, and its way in lay within about 30 kJ/mol of that top, ωB97M-V at 25 °C settles it for all methods. Every method's barrier is along the path that is lowest by ωB97M-V, which needn't be its own lowest. Rates are Eyring's, with no tunnelling or recrossing. The continuum is that of pure water at 25 °C at every temperature, which is a rough stand-in for a hot or concentrated bath, and its own entropy is counted in the energy. Bringing molecules together costs a gas's entropy here, so a barrier from the separate reactants probably grows too fast with temperature, by roughly 15 kJ/mol in 100 K, and these rates give no reliable activation energy."}, "known_errors": "These calculations missed their check against measurements, in every method. On 31 measured rates of molecules in water, ωB97M-V's barriers are 13 kJ/mol (17%) off on average, which is over a hundredfold in rate. It orders 49 of 53 clearly different pairs of molecules' rates rightly, but its differences are about as far off as the measured ones are large. Against 19 etch rates of Si, Ge and their compounds, each taken as one site's barrier, it's 27 kJ/mol (30%) off, and orders only 16 of 21 clear pairs rightly, so it doesn't predict selectivities. Its 22 activation energies are 30 kJ/mol (51%) too low on average. No molecule tested an oxidation, fluoride's attack on Si, or any bond of Si or Ge but Si–O, and nothing tested HfO₂, ZrO₂, a low-k film or any III–V compound but AlN. For Si–O bonds, ωB97M-V's barriers are 13 kJ/mol (19%) too high on average for four methylsiloxanes with H₃O⁺ and OH⁻, but 30 (30%) too low against six etch rates of silica. Water's own path also runs in such a bath, so a barrier above water's doesn't mean that this etchant slows the step. In our own tests, three new searches in place of the one, with an earlier and less thorough way of following them up, moved 102 barriers by 4 kJ/mol (6%) on average, 13 of them by over 10, and by at most 26. Converging and vibrating the structures again in a triple-zeta basis on every atom moved 21 smaller cases' barriers by 1.2 kJ/mol (1.4%) on average, and by at most 4. The forces leave out the grid's response. Adding it, on a finer grid, moved 34 structures' free energies by 0.3 kJ/mol on average (0.4% of a typical barrier), and by at most 3.", "separate_reactants": {"about": "The zero of every level is the cluster alone at 1 mol/L, and the etchant together with its waters at 1 mol/L, each in the continuum.", "cluster": {"centre": "Si2", "centre's_charge": 1.97, "centre's_neighbours": [{"atoms": "Si2–O5", "group": "O(Si), which leaves", "length_ang": 1.618, "bond_order": 0.72, "charge": -1.03, "hydrogen_bonds_accepted": 0}, {"atoms": "Si2–O1", "group": "OH", "length_ang": 1.633, "bond_order": 0.75, "charge": -0.91, "hydrogen_bonds_accepted": 0, "angle_from_the_leaving_atom": 112}, {"atoms": "Si2–O3", "group": "OH", "length_ang": 1.638, "bond_order": 0.75, "charge": -0.92, "hydrogen_bonds_accepted": 0, "angle_from_the_leaving_atom": 105}, {"atoms": "Si2–O4", "group": "OH", "length_ang": 1.633, "bond_order": 0.75, "charge": -0.91, "hydrogen_bonds_accepted": 0, "angle_from_the_leaving_atom": 112}], "highest_filled_eV": -11.136, "lowest_empty_eV": 0.59}, "etchant_with_its_waters": {"molecules": "OH⁻ + 3 H₂O", "highest_filled_eV": -9.85}}, "mechanism": "associative: the centre takes a new group, and the bond breaks afterwards", "lowest_path_found": [{"point": "the reactants' complex", "molecules": "Si₂H₅O₄⁻ + 4 H₂O", "free_energy_at_25_C_kJ_per_mol": {"ωB97M-V": -18.0, "PBE0-D3(BJ)": -21.3, "r²SCAN-D4": -23.8, "LC-ωPBE-D3(BJ)": -13.7, "CCSD(T)": -16.3, "ωB97M-V in C-PCM": -20.4}, "energy_without_thermal_terms_by_ωB97M-V_kJ_per_mol": -92.7, "centre": "Si2", "centre's_charge": 1.87, "centre's_neighbours": [{"atoms": "Si2–O5", "group": "O(Si), which leaves", "length_ang": 1.67, "bond_order": 0.64, "charge": -1.03, "hydrogen_bonds_accepted": 0}, {"atoms": "Si2–O1", "group": "OH", "length_ang": 1.649, "bond_order": 0.73, "charge": -0.95, "hydrogen_bonds_accepted": 0, "angle_from_the_leaving_atom": 107}, {"atoms": "Si2–O3", "group": "O", "length_ang": 1.592, "bond_order": 0.93, "charge": -1.09, "hydrogen_bonds_accepted": 2, "angle_from_the_leaving_atom": 109}, {"atoms": "Si2–O4", "group": "OH", "length_ang": 1.649, "bond_order": 0.73, "charge": -0.95, "hydrogen_bonds_accepted": 0, "angle_from_the_leaving_atom": 107}]}, {"point": "saddle 1", "what": "Between the two ends of its descents, Si2–O7 forms and H11 moves from O7 to O1.", "unstable_mode_per_cm": "203i", "that_mode_mostly_changes": ["Si2–O7"], "free_energy_at_25_C_kJ_per_mol": {"ωB97M-V": 37.4, "PBE0-D3(BJ)": 42.7, "r²SCAN-D4": 34.0, "LC-ωPBE-D3(BJ)": 46.1, "CCSD(T)": 41.6, "ωB97M-V in C-PCM": 31.7}, "energy_without_thermal_terms_by_ωB97M-V_kJ_per_mol": -41.3, "centre": "Si2", "centre's_charge": 1.88, "centre's_neighbours": [{"atoms": "Si2–O5", "group": "O(Si), which leaves", "length_ang": 1.67, "bond_order": 0.64, "charge": -1.03, "hydrogen_bonds_accepted": 0}, {"atoms": "Si2–O1", "group": "OH", "length_ang": 1.657, "bond_order": 0.72, "charge": -0.92, "hydrogen_bonds_accepted": 0, "angle_from_the_leaving_atom": 98}, {"atoms": "Si2–O3", "group": "OH", "length_ang": 1.655, "bond_order": 0.73, "charge": -0.92, "hydrogen_bonds_accepted": 0, "angle_from_the_leaving_atom": 98}, {"atoms": "Si2–O4", "group": "OH", "length_ang": 1.653, "bond_order": 0.72, "charge": -0.91, "hydrogen_bonds_accepted": 1, "angle_from_the_leaving_atom": 99}, {"atoms": "Si2–O7", "group": "OH", "length_ang": 2.352, "bond_order": 0.23, "charge": -0.91, "hydrogen_bonds_accepted": 2, "angle_from_the_leaving_atom": 177}]}, {"point": "intermediate 1", "what": "an adduct", "molecules": "Si₂H₇O₅⁻ + 3 H₂O", "free_energy_at_25_C_kJ_per_mol": {"ωB97M-V": 5.5, "PBE0-D3(BJ)": 12.9, "r²SCAN-D4": 6.5, "LC-ωPBE-D3(BJ)": 13.4, "CCSD(T)": 6.9, "ωB97M-V in C-PCM": 2.3}, "energy_without_thermal_terms_by_ωB97M-V_kJ_per_mol": -84.7, "centre": "Si2", "centre's_charge": 1.86, "centre's_neighbours": [{"atoms": "Si2–O5", "group": "O(Si), which leaves", "length_ang": 1.771, "bond_order": 0.54, "charge": -1.05, "hydrogen_bonds_accepted": 0}, {"atoms": "Si2–O1", "group": "OH", "length_ang": 1.7, "bond_order": 0.64, "charge": -0.89, "hydrogen_bonds_accepted": 1, "angle_from_the_leaving_atom": 89}, {"atoms": "Si2–O3", "group": "OH", "length_ang": 1.703, "bond_order": 0.65, "charge": -0.9, "hydrogen_bonds_accepted": 1, "angle_from_the_leaving_atom": 90}, {"atoms": "Si2–O4", "group": "OH", "length_ang": 1.691, "bond_order": 0.69, "charge": -0.93, "hydrogen_bonds_accepted": 0, "angle_from_the_leaving_atom": 92}, {"atoms": "Si2–O7", "group": "OH", "length_ang": 1.769, "bond_order": 0.55, "charge": -0.91, "hydrogen_bonds_accepted": 1, "angle_from_the_leaving_atom": 178}]}, {"point": "saddle 2", "what": "Between the two ends of its descents, Si2–O5 breaks.", "unstable_mode_per_cm": "200i", "that_mode_mostly_changes": ["Si2–O5"], "free_energy_at_25_C_kJ_per_mol": {"ωB97M-V": 27.5, "PBE0-D3(BJ)": 32.5, "r²SCAN-D4": 26.5, "LC-ωPBE-D3(BJ)": 36.8, "CCSD(T)": 30.4, "ωB97M-V in C-PCM": 24.3}, "energy_without_thermal_terms_by_ωB97M-V_kJ_per_mol": -54.1, "centre": "Si2", "centre's_charge": 1.89, "centre's_neighbours": [{"atoms": "Si2–O5", "group": "O(Si), which leaves", "length_ang": 2.27, "bond_order": 0.24, "charge": -1.05, "hydrogen_bonds_accepted": 1}, {"atoms": "Si2–O1", "group": "OH", "length_ang": 1.665, "bond_order": 0.7, "charge": -0.9, "hydrogen_bonds_accepted": 1, "angle_from_the_leaving_atom": 80}, {"atoms": "Si2–O3", "group": "OH", "length_ang": 1.661, "bond_order": 0.7, "charge": -0.89, "hydrogen_bonds_accepted": 1, "angle_from_the_leaving_atom": 80}, {"atoms": "Si2–O4", "group": "OH", "length_ang": 1.654, "bond_order": 0.73, "charge": -0.91, "hydrogen_bonds_accepted": 0, "angle_from_the_leaving_atom": 87}, {"atoms": "Si2–O10", "group": "OH", "length_ang": 1.677, "bond_order": 0.67, "charge": -0.94, "hydrogen_bonds_accepted": 0, "angle_from_the_leaving_atom": 173}]}, {"point": "the products' complex", "molecules": "SiH₄O₄ + SiH₃O⁻ + 3 H₂O", "free_energy_at_25_C_kJ_per_mol": {"ωB97M-V": -14.0, "PBE0-D3(BJ)": -19.1, "r²SCAN-D4": -24.8, "LC-ωPBE-D3(BJ)": -7.7, "CCSD(T)": -12.2, "ωB97M-V in C-PCM": -21.3}, "energy_without_thermal_terms_by_ωB97M-V_kJ_per_mol": -92.3, "centre": "Si2", "centre's_charge": 1.93, "centre's_neighbours": [{"atoms": "Si2–O5", "group": "O(Si), which leaves", "length_ang": 3.51, "bond_order": 0, "charge": -1.03, "hydrogen_bonds_accepted": 3}, {"atoms": "Si2–O1", "group": "OH", "length_ang": 1.631, "bond_order": 0.77, "charge": -0.97, "hydrogen_bonds_accepted": 0}, {"atoms": "Si2–O3", "group": "OH", "length_ang": 1.64, "bond_order": 0.74, "charge": -0.92, "hydrogen_bonds_accepted": 0}, {"atoms": "Si2–O4", "group": "OH", "length_ang": 1.637, "bond_order": 0.75, "charge": -0.96, "hydrogen_bonds_accepted": 0}, {"atoms": "Si2–O7", "group": "OH", "length_ang": 1.643, "bond_order": 0.74, "charge": -0.95, "hydrogen_bonds_accepted": 0}]}], "barrier": {"at_25_C_kJ_per_mol": {"ωB97M-V": 55.4, "PBE0-D3(BJ)": 64.0, "LC-ωPBE-D3(BJ)": 59.8, "ωB97M-V in C-PCM": 52.2}, "range_over_the_methods_kJ_per_mol": 11.8, "that_range_as_percent_of_ωB97M-V's_barrier": 21, "by_ωB97M-V_it_runs": "from the reactants' complex to saddle 1", "its_parts_by_ωB97M-V_kJ_per_mol": {"energy_in_a_vacuum": 28.3, "the_continuum": 23.1, "zero_point_energy": -1.5, "thermal_enthalpy": -2.6, "minus_T_times_entropy": 8.1}, "the_same_rise_by_the_structures'_B3LYP-D4_kJ_per_mol": 70.5}, "rates": [{"celsius": 25, "barrier_by_ωB97M-V_kJ_per_mol": 55.4, "log10_of_the_rate_per_second_with_1_mol_per_L_of_etchant": {"ωB97M-V": 3.1, "PBE0-D3(BJ)": 1.6, "r²SCAN-D4": 2.7, "LC-ωPBE-D3(BJ)": 2.3, "CCSD(T)": 2.6, "ωB97M-V in C-PCM": 3.7}, "log10_of_the_dilute_rate_constant_from_the_separate_reactants_by_ωB97M-V_L_per_mol_s": 6.2}, {"celsius": 80, "barrier_by_ωB97M-V_kJ_per_mol": 56.6, "log10_of_the_rate_per_second_with_1_mol_per_L_of_etchant": {"ωB97M-V": 4.5, "PBE0-D3(BJ)": 3.2, "r²SCAN-D4": 4.1, "LC-ωPBE-D3(BJ)": 3.8, "CCSD(T)": 4.1, "ωB97M-V in C-PCM": 5.0}}], "net_reaction": {"about": "That bond's reaction with the neutral reagent, between separate molecules in the continuum with no explicit water, each at 1 mol/L but for water, which is pure. Against eight measured equilibria, ωB97M-V's net reactions are 28 kJ/mol (109%) too favourable for the four in which HF replaces a borate's OH, and 6 (47%) off on average for the rest.", "smiles": "O + O[Si](O)(O)O[SiH3] >> O[SiH3] + O[Si](O)(O)O", "free_energy_at_25_C_kJ_per_mol": {"ωB97M-V": 4.7, "PBE0-D3(BJ)": 5.0, "r²SCAN-D4": 3.9, "LC-ωPBE-D3(BJ)": 6.6, "CCSD(T)": 7.1, "ωB97M-V in C-PCM": 5.4}, "energy_without_thermal_terms_by_ωB97M-V_kJ_per_mol": 17.2}, "starts_in_the_search": 9305, "series": ["Si–OSiH₃, with OH or F on the centre, in which what changes is the number of F groups on the centre", "Si–OSiH₃, with OH or OSiH₃ on the centre, in which what changes is the number of OSiH₃ groups on the centre", "Si(OH)₂–OSiH₃, with OH or O⁻ on the centre, in which what changes is the number of O⁻ groups on the centre", "Si(OH)₃ bound to another Si through O, in which what changes is the group that leaves", "Si–OSiH₃, with OH or CH₃ on the centre, in which what changes is the number of CH₃ groups on the centre", "Si–OSiH₃, with OH or H on the centre, in which what changes is the number of H groups on the centre", "Si–OSiH₃, with OH or NH₂ on the centre, in which what changes is the number of NH₂ groups on the centre", "Si(OH)₃ bound to SiH₃ through a bridge, in which what changes is the bridge", "Si(OH)₃–OSiH₃ with each etchant"], "structures_ang": {"the separate cluster": ["O -1.291 1.929 0.038", "Si -0.788 0.436 0.470", "O 0.247 0.451 1.739", "O -2.203 -0.311 0.795", "O 0.019 -0.307 -0.720", "Si 1.414 -0.958 -1.309", "H -0.630 2.605 -0.171", "H -0.037 0.858 2.571", "H -2.192 -1.245 1.052", "H 2.207 0.100 -1.977", "H 2.203 -1.549 -0.201", "H 1.050 -2.008 -2.287"], "the reactants' complex": ["O 1.582 -1.535 -1.454", "Si 0.991 -0.153 -0.776", "O -0.549 0.132 -1.060", "O 2.027 0.998 -1.339", "O 1.239 -0.276 0.871", "Si 0.327 -0.130 2.229", "O -2.170 -1.847 -0.557", "O -0.128 -3.622 -0.903", "O -1.410 2.502 -0.402", "O 1.113 3.504 -0.659", "H 1.038 -2.342 -1.281", "H -1.573 -1.045 -0.732", "H 1.778 1.927 -1.112", "H -0.750 -1.152 2.264", "H 1.216 -0.326 3.400", "H -0.296 1.215 2.314", "H -2.421 -1.774 0.377", "H -0.928 -3.062 -0.723", "H 0.087 -4.034 -0.052", "H -1.116 1.560 -0.641", "H -1.666 2.455 0.532", "H 1.442 3.767 0.214", "H 0.168 3.237 -0.509"], "saddle 1": ["O 0.057 1.406 -0.864", "Si 0.757 0.701 0.463", "O 0.692 1.463 1.930", "O 0.843 -0.949 0.499", "O 2.347 1.045 0.086", "Si 3.219 1.754 -1.101", "O -1.513 0.288 0.924", "O -2.691 -0.851 -1.117", "O -0.304 -2.082 -1.875", "O -1.198 -1.962 2.103", "H -0.907 1.301 -0.839", "H -0.160 1.344 2.375", "H 0.173 -1.422 1.044", "H 4.653 1.667 -0.732", "H 2.855 3.185 -1.263", "H 3.020 1.068 -2.404", "H -2.018 1.031 1.283", "H -3.354 -1.464 -0.767", "H -2.288 -0.398 -0.302", "H -1.193 -1.704 -1.680", "H 0.237 -1.747 -1.132", "H -1.487 -1.060 1.730", "H -1.741 -2.616 1.638"], "intermediate 1": ["O 0.255 -1.235 0.309", "Si -0.134 -0.314 -1.066", "O -0.307 1.375 -0.941", "O -0.382 -1.028 -2.579", "O 1.595 -0.111 -1.390", "Si 2.944 -0.908 -0.960", "O -1.847 -0.533 -0.682", "O 1.083 0.467 2.416", "O -1.035 2.180 1.626", "O -2.845 0.059 1.736", "H -0.522 -1.621 0.739", "H 0.532 1.822 -1.126", "H 0.428 -1.045 -3.107", "H 2.835 -2.379 -1.178", "H 4.071 -0.415 -1.799", "H 3.322 -0.691 0.462", "H -2.440 -0.186 -1.362", "H 0.911 -0.187 1.706", "H 0.384 1.140 2.262", "H -0.791 1.989 0.691", "H -1.754 1.529 1.796", "H -2.520 -0.180 0.822", "H -3.783 0.273 1.623"], "saddle 2": ["O 0.090 0.054 -1.762", "Si 0.061 -1.288 -0.778", "O -0.873 -1.304 0.596", "O 1.415 -2.238 -0.812", "O 1.241 0.146 0.528", "Si 2.674 0.130 1.265", "O -3.442 -0.168 0.226", "O -2.030 1.888 -1.113", "O -0.319 2.249 1.039", "O -0.986 -2.249 -1.668", "H 0.710 0.708 -1.396", "H -0.446 -0.768 1.284", "H 2.214 -1.891 -0.390", "H 2.578 -0.035 2.747", "H 3.513 -1.014 0.770", "H 3.468 1.371 1.024", "H -2.625 -0.672 0.421", "H -1.492 2.123 -0.318", "H -1.445 1.249 -1.568", "H -0.762 2.062 1.880", "H 0.271 1.454 0.875", "H -0.724 -2.417 -2.583", "H -3.094 0.607 -0.268"], "the products' complex": ["O -1.999 -0.796 0.159", "Si -1.816 0.171 1.461", "O -3.203 0.226 2.334", "O -0.717 -0.433 2.513", "O 0.197 -0.942 -1.191", "Si 0.489 -1.851 -2.492", "O -1.450 1.703 0.994", "O 2.546 1.595 0.841", "O 0.461 1.625 -0.940", "O 1.522 -1.027 1.130", "H -1.173 -0.904 -0.427", "H -3.970 0.666 1.940", "H 0.151 -0.694 2.096", "H 1.640 -2.784 -2.291", "H 0.820 -1.030 -3.698", "H -0.682 -2.701 -2.869", "H -0.790 1.788 0.260", "H 1.834 1.735 0.170", "H 2.288 2.145 1.596", "H 0.386 0.636 -1.155", "H 0.389 2.102 -1.780", "H 1.089 -1.071 0.231", "H 1.985 -0.160 1.120"]}, "run_times": ["search by a learned potential (OrbMol-v2) plus a model of solvation, 3 runs (11 to 23 atoms): 74 to 1,509 s each on 16 vCPUs (AMD EPYC).", "convergence of saddles, with the descents to their ends, by B3LYP-D4 in C-PCM water, in PySCF, 2 runs (23 atoms): 433 to 637 s each on 8 vCPUs (AMD EPYC).", "relaxation of the lowest candidates by B3LYP-D4 in C-PCM water, in PySCF, 3 runs (23 atoms): 256 to 347 s each on 8 vCPUs (AMD EPYC).", "vibrations by B3LYP-D4 in C-PCM water, in PySCF, 5 runs (23 atoms): 529 to 768 s each on 16 vCPUs (AMD EPYC, Intel Xeon).", "relaxation of the lowest candidates by B3LYP-D4 in C-PCM water, in PySCF, 5 runs (3 to 12 atoms): 17 to 195 s each on 4 vCPUs (AMD EPYC).", "vibrations by B3LYP-D4 in C-PCM water, in PySCF, 5 runs (3 to 12 atoms): 7 to 177 s each on 4 vCPUs (AMD EPYC).", "search by a learned potential (OrbMol-v2) plus a model of solvation, 3 runs (3 to 9 atoms): 10 to 208 s each on 4 vCPUs (AMD EPYC).", "def2-TZVPD single points in PySCF, in four functionals in SMD water, and in ωB97M-V also in C-PCM and a vacuum, 10 runs (3 to 23 atoms): 18 to 705 s each on 4 vCPUs (AMD EPYC, Intel Xeon)."]}